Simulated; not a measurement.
{"formula": "SrCO3", "space_group": "Pnma", "property": "the elastic constants, and the bulk, shear and Young's moduli", "method": {"name": "small strains, starting from the crystal as relaxed in r²SCAN", "program": "VASP 6.6.1", "run_in": "r²SCAN", "as_run": ["VASP strained the relaxed crystal, in r²SCAN."], "in_general": "The cell is strained slightly along each independent direction, its atoms are relaxed, and the elastic constants are read from the stresses, in the ground state's own method and magnetic order. The moduli are Hill's means for a dense polycrystal at 0 K. They say how a perfect crystal gives at first, and nothing of when it yields or breaks. Our DFT code, VASP or ABINIT gives the forces and stresses, and our own scripts fit the constants to them. Outside our DFT code they also relax the atoms, and they correct VASP's stress for its cutoff."}, "notes": ["VASP strained the relaxed crystal, in r²SCAN."], "caution": "Some of these results are doubtful; see the notes after them.", "values": {"bulk_modulus_in_GPa": null, "shear_modulus_in_GPa": null, "Young's_modulus_in_GPa": null}, "structure": {"cell": {"a": 5.997, "b": 5.114, "c": 8.422}, "sites": [["Sr", "4c", 0.2434, 0.25, 0.0837], ["C", "4c", 0.0868, 0.25, 0.7414], ["O", "4c", 0.0964, 0.25, 0.5889], ["O", "8d", 0.0873, 0.032, 0.8182]], "relaxed_in": "r²SCAN", "starting_structure": "a measured one from the Crystallography Open Database"}, "notes_on_the_results": {"notes": ["Stiffness: no reliable result. Two cells with opposite strains lie on average 0.07 meV per atom lower than they would if their stress were linear in the strain, so the stresses give no reliable elastic constants. That happens where the atoms are about to shift off their places, and any strain of that kind tips them.", "A linear fit to the stresses all the same gives, in GPa, C₁₁ = 76.6, C₁₂ = 34.3, C₁₃ = 45.4, C₂₂ = 156, C₂₃ = 57.1, C₃₃ = 108, C₄₄ = 39.0, C₅₅ = 35.9, C₆₆ = 28.1 (atoms relaxed under strains of about 1%, x along a and y in the plane of a and b). Hill's mean of those gives a bulk modulus of 65.0 GPa and a shear modulus of 32.9 GPa. These numbers may be far off, and don't count as results."]}, "run_times": {"this_calculation": ["The learned potential PET-OMat, finite-difference Hessian to precondition DFT's relaxation, 7 runs (20 atoms): 9 to 12 s each on 4 vCPUs (Intel Xeon), summing to 73 s.", "VASP, r²SCAN relaxation in a fixed cell for the elastic constants, 7 runs (20 atoms, 72 k-points): from 2.9 min (2 steps) to 9.5 min (4 steps) on 16 vCPUs, summing to 51 min.", "Together these used 14 vCPU-hours."]}}